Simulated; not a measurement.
{"formula": "LiMn3S6", "space_group": "C2/m", "property": "magnetic ground state among collinear orders", "method": {"name": "r²SCAN", "program": "dft", "known_error": "On metals of V to Ni other than oxides and halides in our tests, it told rightly whether a magnet has a net moment or is an antiferromagnet in 82 of 96, made strong magnets' net moments 14% too large on average, and gave moments to 13 of 22 that have no magnetic order. Its competing phases and elements may have used any of our builds. Put on one zero, their energies agreed within 0.13 meV per atom in nine of ten, but about one magnetic run in fifty ended in another state."}, "notes": ["The moments are spins alone, and a site's is that within a sphere whose radius is about 0.4 of its atom's shortest bond.", "A label such as Mn1 counts that element's sites, in the structure's order.", "The polarisation is averaged over about 0.1 eV.", "r²SCAN can give a metal moments that are too large, or that the real one lacks, and can choose the wrong order."], "caution": "Some of these results are doubtful; see the notes after them.", "values": {"magnetic_order": "ferromagnetic", "kind_of_order_is_decided_in_this_method": true, "net_moment_μB_per_formula_unit": 10.0, "magnetisation_T": 0.62, "site_moments_μB": {"Mn1": 3.6, "Mn2": 3.09, "S1": -0.04, "S2": -0.1}, "spin_polarisation_at_fermi_level_percent": 100, "whole_band_gap_of_the_insulating_spin_eV": 0.94, "list_of_orders": [{"order": "parallel spins", "energy_meV_per_magnetic_atom": 0}, {"order": "spins opposed in none of the Mn2–Mn2 pairs at 3.35 Å, none of the Mn1–Mn2 pairs at 3.41 Å, all at 6.45 Å and all of the Mn1–Mn1 pairs at 6.51 Å", "energy_meV_per_magnetic_atom": 1.7}, {"order": "spins opposed in all of the Mn2–Mn2 pairs at 3.35 Å, all of the Mn1–Mn2 pairs at 3.41 Å, half at 6.45 Å and none of the Mn1–Mn1 pairs at 6.51 Å", "energy_meV_per_magnetic_atom": 9.5}]}, "structure": {"cell": {"a": 6.006, "b": 10.175, "c": 6.508, "beta": 108.87}, "sites": [["Li", "2a", 0, 0, 0], ["Mn", "2d", 0, 0.5, 0.5], ["Mn", "4h", 0, 0.1648, 0.5], ["S", "4i", 0.2192, 0, 0.7249], ["S", "8j", 0.2433, 0.3326, 0.709]], "relaxed_in": "r²SCAN", "starting_structure": "a calculated one, made by putting other elements into a structure from the Materials Project or the Crystallography Open Database and relaxing it with the learned potential PET-OMat"}, "ground_state": {"method": "r²SCAN", "program": "dft", "energy_above_hull_meV_per_atom": 16}, "notes_on_the_results": {"notes": ["By their coarse meshes of k-points, the list's energies can be several meV off.", "This is the lowest state found from 14 collinear starts. The list's distances and energies, per Mn, are from rougher runs with fewer k-points, on the structure relaxed from parallel spins. With the full k-points, and relaxed only where that promised a gain, the best other state lies 2.7 meV per Mn higher. The list leaves out further states, from +9.8 up.", "It is a half-metal, with its gap in the minority spin.", "The ground state's bands, in r²SCAN, touch or overlap only slightly, and that functional can close a real gap."]}}